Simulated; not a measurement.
{"formula": "Li2PdF6", "space_group": "P4_2/mnm", "property": "refractive index and optical absorption", "method": {"name": "r²SCAN by independent particles, moved to HSE06's gap, without excitons, local fields, phonons or spin–orbit coupling", "program": "dft", "known_error": "In our tests on 54 crystals with direct gaps over 1.2 eV, it missed the refractive index measured below the gap by 3% on average, while Abbe numbers were about a quarter too high, and absorption near the edge was often only half the measured."}, "notes": ["If this gap lies between the filled and the empty d levels of Pd, excitations within that shell can absorb light far below it.", "The onsets share the error of HSE06's gap. We have no test on such crystals, and in our tests on nine compounds of Pd, Pt or Ir without moments, none an oxide, fluoride or chloride, HSE06 missed the measured gap by 0.3 eV on average, either way.", "The remaining notes are on the crystal's structure and ground state.", "In our tests on compounds of Rh, Ir, Pd, Pt or Au with oxygen or a halogen, the gap in r²SCAN was typically 30 to 50% narrower than HSE06's, which may itself be too wide."], "values": {"refractive_index_at_long_wavelengths": 1.71, "electronic_permittivity": 2.93, "refractive_index_at_589_nm": 1.75, "refractive_index_at_589_nm_by_polarisation": {"across c": 1.72, "along c": 1.81}, "birefringence_at_long_wavelengths": 0.078, "birefringence_at_589_nm": 0.087, "abbe_number": 27, "onset_of_direct_absorption_at_1_per_μm_eV": 4.49, "onset_above_band_gap_eV": 0.21, "onset_of_direct_absorption_at_10_per_μm_eV": 4.64, "direct_absorption_at_589_nm_per_μm": 0, "efficiency_of_an_ideal_solar_cell_0.5_μm_thick_by_direct_absorption_percent": 0.0}, "structure": {"cell": {"a": 4.614, "c": 9.011}, "sites": [["Li", "4e", 0, 0, 0.3363], ["Pd", "2a", 0, 0, 0], ["F", "4f", 0.2939, 0.2939, 0], ["F", "8j", 0.3064, 0.3064, 0.3397]], "relaxed_in": "r²SCAN", "starting_structure": "a calculated one from the Materials Project"}, "ground_state": {"method": "r²SCAN", "program": "dft", "energy_above_hull_meV_per_atom": 0, "magnetic_order": "none"}, "notes_on_the_results": {"notes": ["Every transition is moved up by 1.79 eV, which makes the least direct gap 4.28 eV, as in HSE06. That is also its band gap.", "The transition across r²SCAN's least direct gap, at M, is forbidden or nearly so: its Kane energy 2|p|²/m is under 0.01 eV. The first transition at that point whose mean Kane energy is 1 eV or more lies 2.05 eV higher.", "Some polarisation reaches 1 per μm at 4.45 eV, and at 4.56 eV all of them do, a spread of 0.11 eV. By axis, it is first reached at 4.56 eV across c and 4.45 eV along c.", "Up to 11 eV, the mean ε₂, smoothed, has peaks of 1.3 at 4.9 eV, 5.7 at 6.6 eV and 10 at 7.6 eV."]}, "run_times": {"this_property": ["HSE06 single point with band energies (18 atoms, 75 k-points, bands at 6 k-points): 25 s on 16 vCPUs (AMD EPYC).", "r²SCAN single point with independent-particle optics, 2 runs (18 atoms, 100 k-points): 12 s (1 k-point for the optics, 35 empty bands) and 3.4 min (56 empty bands) on 4 vCPUs (AMD EPYC).", "Together these used 21 vCPU-minutes."]}}